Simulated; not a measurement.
{"formula": "SmCu2Si2", "space_group": "I4/mmm", "property": "optical response and colour of a metal", "method": {"name": "r²SCAN", "program": "our DFT code", "known_error": "In our tests on 21 metals, its reflectance near 633 nm missed the measured one by 4 percentage points in the median, but by 19 to 28 in copper, TiN and AuAl₂, and in an earlier test by 38 in VN."}, "notes": ["The spectrum is that of independent particles, without local fields or spin–orbit coupling. The free electrons' damping isn't calculated, but taken as 0.1 eV. The transitions between bands are smeared by 0.1 eV, and their lifetimes, which would smooth peaks and dips, are left out.", "A reflectance is a flat surface's at normal incidence, and the colour is that of its mirror reflection in daylight. They and ε are means over polarisations. The film is free-standing and has that mean ε, and the sunlight is AM1.5G. The sphere is far smaller than the wavelength, and a value for a range is a mean over photon energy.", "r²SCAN puts the filled d bands of Cu too high, so any transitions from them begin too low, in a true metal by some tenths of an eV. The 4f electrons of Sm are held in the core, so every transition from or to them is missing.", "The lowest plasmon is taken as the first energy at which ε₁ rises through zero with an ε₂ under 2, or under 5 if that zero is sharp. The strongest peak of energy loss can lie far higher. Over 8 eV ε₁ often grazes zero, so the plasmon can be many eV wide, and another zero could have counted. Its energy hasn't been tested against measurement.", "The remaining notes are on the crystal's structure and ground state.", "Sm is calculated as trivalent, with its 4f electrons held in the core, so their moment and levels are left out. Its PAW file is pslibrary's, regenerated with an added f projector that was set by agreement with VASP."], "structure": {"cell": {"a": 4.022, "c": 9.894}, "sites": [["Sm", "2a", 0, 0, 0], ["Cu", "4d", 0, 0.5, 0.25], ["Si", "4e", 0, 0, 0.3796]], "relaxed_in": "r²SCAN", "starting_structure": "a calculated one from the Materials Project"}, "values": {"unscreened_plasma_energy_of_free_electrons_eV": 5.24, "least_unscreened_plasma_energy_over_polarisations_eV": 5.18, "polarisation_of_plasmon_and_onset": "none, as they are those of the mean ε", "lowest_plasmon_eV": 16.33, "interband_onset_eV": null, "reflectance_percent": {"450 nm": 49, "550 nm": 47, "633 nm": 53, "650 nm": 54}, "permittivity_at_633_nm": {"ε1": -0.02, "ε2": 20}, "interband_ε2": {"0.5 eV": 13, "0.75 eV": 16, "1 eV": 13, "1.25 eV": 16, "1.5 eV": 19, "2 eV": 18, "3 eV": 14, "5 eV": 9.9}, "plasmonic_quality_−ε1/ε2_at_633_nm": 0.0, "colour_CIELAB": {"L*": 75, "a*": 4, "b*": 1, "C*": 4}, "sunlight_absorbed_by_an_opaque_piece_percent": 46, "daylight_through_a_10_nm_film_percent": 28, "width_of_hyperbolic_range_eV": 0.0, "absorption_of_a_small_sphere_in_water_um2_per_um3": {"400 to 700 nm": 15, "700 to 1350 nm": 6.6}, "mean_interband_ε2_from_800_to_2500_nm": 16}, "ground_state": {"method": "r²SCAN", "program": "our DFT code", "energy_above_hull_meV_per_atom": 0, "magnetic_order_without_4f_moments": "none"}, "notes_on_the_results": {"notes": ["The free electrons' plasma energy is 5.24 eV (5.2 across c and 5.3 along c). The mean ε₁ first rises through zero at 1.11 eV, but with an ε₂ of 15 that is too damped to count as a plasmon. The lowest zero that is sharp, or has little loss, is the plasmon at 16.33 eV.", "Up to 8 eV, the mean ε₂ of the transitions between bands has local peaks of 16 at 0.7 eV and 22 at 1.7 eV. It is already over 1 at 0.3 eV, the lowest energy that is looked at, so no onset is given. A clear window, in which it stays under 1 just above the plasmon, is looked for only where the plasmon lies under 5 eV.", "At 633 nm, by axis, ε is −0.45 + 20i across c and 0.85 + 18i along c. Depending on the polarisation, it reflects 54% across c and 52% along c, a contrast of 3 points by the unrounded values.", "Between 0.5 and 5 eV, a small sphere of it in water absorbs with its most prominent peak at 1.08 eV, where its cross-section for each volume is 8.3 μm² per μm³ and ε is −3.0 + 9.5i for the polarisation that absorbs most. By 5 eV that cross-section has risen further, to 52. The sphere's plasmon needs ε₁ near −3.5 and a small ε₂.", "From 2.96 eV to 3.14 eV, ε₁ is negative for one polarisation and positive for another, and that is the widest of several such stretches. But to count as hyperbolic it has to be larger in size than ε₂ in both, and no such range is 0.05 eV wide. Within that stretch it comes nearest at 3.04 eV, where ε is 0.13 + 14i across c and −0.12 + 13i along c."]}, "run_times": {"this_property": ["Our DFT code, r²SCAN single point with independent-particle optics (5 atoms, 864 k-points, 30 empty bands): 3.3 min on 4 vCPUs (AMD EPYC)."]}}